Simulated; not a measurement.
{"formula": "CuAlTe2", "space_group": "I-42d", "property": "relaxed structure and ground state", "method": {"name": "r²SCAN-L", "program": "VASP 6.6.1", "in_general": "The crystal is relaxed with density functional theory in VASP, a plane-wave PAW code, using r²SCAN-L, a meta-GGA functional that takes the density's Laplacian in place of the orbitals' kinetic energy, with spin. DFT starts from a learned potential's guess (PET-MAD or PET-OMat) where that lies near the starting structure, and from the starting structure too where the guess goes far. A few collinear magnetic orders are tried wherever a moment survives, and the relaxation keeps the starting symmetry unless such an order lowers it. All this is at 0 K, for perfectly ordered crystals, without zero-point energy, spin–orbit coupling, a Hubbard U or long-range dispersion forces. VASP gives the energies, forces and stresses, and our own optimiser moves the atoms and the cell, with the stress corrected for the finite cutoff. With moments it converges badly in VASP at these settings. In our tests on 16 small magnets a tenth of its runs failed, and only four crystals had a result after four or more hours on 16 CPUs. Four elements that it doesn't take here converged in it to energies that seem too low by over 0.1 eV per atom, and a compound could do the same.", "caveats": ["Spin–orbit coupling, which is left out, may narrow this gap. In our tests on 257 tellurides, pooled over methods from PBE and r²SCAN to hybrids and G₀W₀, it took 0.2 eV off the gap in the median, and up to 0.6.", "In our tests this functional took one or more elements, which it isn't run on, to energies that seem too low by over 0.1 eV per atom. A compound could do the same."]}, "values": {"volume_Å3_per_atom": 27.36, "density_g_per_cm3": 5.25, "formation_energy_eV_per_atom": -0.407, "band_gap_eV": 1.49, "least_direct_gap_eV": 1.49, "magnetic_order": "none"}, "structure": {"cell": {"a": 6.044, "c": 11.985}, "sites": [["Cu", "4a", 0, 0, 0], ["Al", "4b", 0, 0, 0.5], ["Te", "8d", 0.2434, 0.25, 0.125]], "relaxed_in": "r²SCAN-L", "starting_structure": "a calculated one from the Materials Project", "before_relaxation": {"space_group": "I-42d", "cell": {"a": 6.035, "c": 12.012}, "sites": [["Cu", "4a", 0, 0, 0], ["Al", "4b", 0, 0, 0.5], ["Te", "8d", 0.2416, 0.25, 0.125]]}}, "measured": ["Measured at an unlisted temperature: a = 5.976 Å and c = 11.804 Å (Hahn et al., Zeitschrift für anorganische und allgemeine Chemie 271, 153, 1953; COD 1542203). The relaxed volume is 3.9% larger. Only the cell is compared, since that entry's coordinates are uncertain."], "notes_on_the_results": {"notes": ["Relaxed CuAlTe₂: space group I-42d, 8 atoms in the primitive cell, 27.36 Å³ per atom, 5.25 g/cm³", "Neighbours: Cu has 4 Te at 2.59 Å [CuTe₄ tetrahedron]. Al has 4 Te at 2.63 Å [AlTe₄ tetrahedron]. Te has 2 Cu at 2.59 Å and 2 Al at 2.63 Å.", "Formation energy: −0.407 eV per atom, from fcc Cu (space group Fm-3m), fcc Al (space group Fm-3m) and trigonal Te (space group P3_121).", "Magnetism: no moments survive from a start with parallel spins.", "Band gap (r²SCAN-L): 1.49 eV, direct, at Γ. Spin–orbit coupling, which is left out, may narrow this gap. In our tests on 257 tellurides, pooled over methods from PBE and r²SCAN to hybrids and G₀W₀, it took 0.2 eV off the gap in the median, and up to 0.6."]}, "run_times": {"this_calculation": ["VASP, r²SCAN-L single point, 2 runs (8 atoms): 4.0 min (3×3×3 k-mesh, spin-polarised, light settings) and 10 min (5×5×5 k-mesh) on 4 vCPUs.", "The learned potential PET-OMat, finite-difference Hessian to precondition DFT's relaxation (8 atoms): 13 s on 4 vCPUs (AMD EPYC).", "VASP, r²SCAN-L relaxation (8 atoms, 3×3×3 k-mesh, 8 steps): 17 min on 16 vCPUs (Intel Xeon).", "VASP, r²SCAN-L single point with band energies (8 atoms, 75 k-points, bands at 69 k-points): 2.5 min on 16 vCPUs (Intel Xeon).", "Together these used 6.1 vCPU-hours."]}}